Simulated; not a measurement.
{"formula": "Ca6In2NSe", "space_group": "Fm-3m", "property": "relaxed structure and formation energy", "method": {"name": "r²SCAN+rVV10", "program": "dft", "known_error": "On compounds with a large volume per atom in our tests, it missed measured formation enthalpies by 0.06 eV per atom and volumes by 1.7% on average. Its competing phases and elements may have used any of our builds. Put on one zero, their energies agreed within 0.13 meV per atom in nine of ten, but about one magnetic run in fifty ended in another state."}, "notes": ["A learned potential took the relaxation's first steps, and DFT finished it. No distortion of lower symmetry was looked for, except any that an order of spins or orbitals brings, so the crystal may be unstable against one.", "The hull is built from a list of measured and predicted phases of these elements, in the same method. Most of those were relaxed by a learned potential and then loosely by DFT, which in a few left the potential's cell as it was.", "Our list of phases has no other structure of this formula, so none was compared.", "Its gap is called direct or indirect in the zone of the magnetic cell, which is twice as large as the crystal's primitive cell and folds its bands.", "r²SCAN+rVV10 can choose the wrong magnetic order, or give one to a crystal that really has none."], "caution": "Some of these results are doubtful; see the notes after them.", "values": {"formation_energy_eV_per_atom": -0.966, "energy_above_hull_meV_per_atom": 86, "cohesive_energy_eV_per_atom": 3.57, "band_gap_eV": 0.29, "gap_is_direct": true, "least_direct_gap_eV": 0.29, "density_g_per_cm3": 3.36, "volume_Å3_per_atom": 27.86, "magnetic_order": "antiferromagnetic", "kind_of_order_is_decided_in_this_method": true, "net_moment_μB_per_formula_unit": 0.0, "dimensions_of_bonding": 3, "is_polar": false, "nearest_neighbours_Å": {"Ca–N": 2.39, "Ca–Se": 2.79, "Ca–In": 3.67}, "neighbours": {"Ca": "1 N at 2.39 Å, 1 Se at 2.79 Å (N–Ca–Se 180°), 4 Ca at 3.38 Å and 4 In at 3.67 Å", "In": "12 Ca at 3.67 Å [cuboctahedron]", "N": "6 Ca at 2.39 Å [NCa₆ octahedron]", "Se": "6 Ca at 2.79 Å [SeCa₆ octahedron]"}, "lowest_mixture_of_other_formulas": [{"formula": "Ca6In2N", "space_group": "Fm-3m", "share_of_atoms": 0.45, "formation_energy_eV_per_atom": -0.662, "structure_is_from": "Alexandria"}, {"formula": "Ca4In2N", "space_group": "I4_1/amd", "share_of_atoms": 0.35, "formation_energy_eV_per_atom": -0.817, "structure_is_from": "the Materials Project"}, {"formula": "CaSe", "space_group": "Fm-3m", "share_of_atoms": 0.2, "formation_energy_eV_per_atom": -2.337, "structure_is_from": "the Materials Project"}], "energy_above_that_mixture_meV_per_atom": 86}, "structure": {"cell": {"a": 10.367}, "sites": [["Ca", "24e", 0.2307, 0, 0], ["In", "8c", 0.25, 0.25, 0.25], ["N", "4a", 0, 0, 0], ["Se", "4b", 0.5, 0.5, 0.5]], "relaxed_in": "r²SCAN+rVV10", "before_relaxation": {"source": "a calculated one from the Alexandria database", "space_group": "Fm-3m", "cell": {"a": 10.459}, "sites": [["Ca", "24e", 0.2307, 0, 0], ["In", "8c", 0.25, 0.25, 0.25], ["N", "4a", 0, 0, 0], ["Se", "4b", 0.5, 0.5, 0.5]]}}, "notes_on_the_results": {"notes": ["The formation energy is relative to fcc Ca, fcc In, N₂ molecules and trigonal Se.", "In its magnetic order, a distortion strains the crystal by up to 0.4% and shifts atoms by up to 0.01 Å, which is averaged out in the structure that is given.", "In r²SCAN+rVV10, a gap as narrow as this crystal's is often half the real one, or less."]}, "run_times": {"relaxation_and_ground_state": ["The learned potential PET-MAD, first guess at the structure, which DFT may not use (10 atoms): 11 s on 4 vCPUs (AMD EPYC).", "r²SCAN+rVV10 single point, 6 runs (10 atoms): from 5 s (5×5×5 k-mesh, light settings) to 15 s (5×5×5 k-mesh, spin-polarised, light settings) on 4 vCPUs, summing to 59 s.", "r²SCAN+rVV10 single point, 5 runs (spin-polarised, light settings): from 7 s (20 atoms, 64 k-points) to 24 s (40 atoms, 32 k-points) on 16 vCPUs (AMD EPYC), summing to 64 s.", "r²SCAN+rVV10 relaxation, 6 runs: from 6 s (10 atoms, 7×7×7 k-mesh, 3 steps) to 23 s (20 atoms, 108 k-points, spin-polarised, 2 steps) on 16 vCPUs (AMD EPYC), summing to 84 s.", "r²SCAN+rVV10 single point with band energies, 3 runs (20 atoms, 108 k-points, spin-polarised): from 14 s (bands at 3 k-points) to 26 s (bands at 48 k-points) on 16 vCPUs (AMD EPYC), summing to 59 s.", "Together these used 60 vCPU-minutes."]}}